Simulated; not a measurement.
{"formula": "MgRu3Si2", "space_group": "P4/mmm", "property": "orbital make-up of the electronic states", "method": {"name": "r²SCAN, with Löwdin's projections of the states", "program": "our DFT code", "known_error": "In our tests on 61 crystals, our DFT code and VASP agreed within 0.05 eV on a centre and 1 point on a share nine times in ten, but another choice of orbitals often changes a share by 10 to 60% of itself, and typically moves a centre by 0.1 eV, or by 0.3 for an early metal's d and 0.7 for a metal's p."}, "notes": ["Our DFT code projects the states on free atoms' orbitals, made orthogonal by Löwdin's method, and our own script averages over energy, so counts and shares are approximate.", "A shell's centre is the mean energy of the middle 80% of its filled states, over all its element's atoms, and its marks are the means around their 10% and 90% points. Its count includes its share of the bonds, so a formally empty shell has one too.", "Energies are from the Fermi level, and states are counted down to −12 eV, or −17 for Si 3p. A shell may have gaps between its marks, so its centre is a mean and needn't be a level. Weight in a distant band can pull a mark far out, and the centre too.", "Densities of states are of both spins, and are converged to about 5%, except beside narrow peaks and in dips. Those at the Fermi level are averaged over about 0.1 eV, so beside a steep edge they take in its tail.", "The rest of the states lies in shells that aren't named, such as most elements' outer s, or in no orbital, as between the atoms. Most metals' empty p shells aren't projected on, so their neighbours' counts and shares take in part of that weight."], "structure": {"cell": {"a": 2.942, "c": 9.137}, "sites": [["Mg", "1a", 0, 0, 0], ["Ru", "1d", 0.5, 0.5, 0.5], ["Ru", "2h", 0.5, 0.5, 0.1942], ["Si", "2g", 0, 0, 0.3339]], "relaxed_in": "r²SCAN", "starting_structure": "a calculated one from the Alexandria database"}, "values": {"filled_shells": {"Ru 4d": {"electrons_per_atom": 7.7, "centre_eV": -2.47, "lower_mark_eV": -5.7, "upper_mark_eV": -0.6}, "Si 3p": {"electrons_per_atom": 2.6, "centre_eV": -4.63, "lower_mark_eV": -8.0, "upper_mark_eV": -1.4}}, "states_at_the_fermi_level_per_eV_per_atom": 0.68, "mean_states_per_eV_per_atom_in_ranges_from_the_fermi_level": {"−1.5 to 0 eV": 0.94, "−0.3 to 0 eV": 0.73, "0 to 0.3 eV": 0.46, "0 to 1.5 eV": 0.24}, "shares_at_the_fermi_level_percent": {"Ru 4d": 84, "Si 3p": 6, "the rest": 10}, "states_at_the_fermi_level_per_eV_per_atom_of_its_element": {"Ru 4d": 1.14, "Si 3p": 0.13}}, "ground_state": {"method": "r²SCAN", "program": "our DFT code", "energy_above_hull_meV_per_atom": 33, "magnetic_order": "none"}, "notes_on_the_results": {"notes": ["Within 1.5 eV of the Fermi level the density of states, per eV and atom and averaged over about 0.1 eV, is highest (1.34) at the lower end of that range. Within 1.5 eV of the Fermi level it is lowest (0.15) at +1.05 eV."]}, "run_times": {"this_property": ["Our DFT code, r²SCAN single point with density of states (6 atoms, 576 k-points, 3,872-point k-mesh for the density of states): 28 s on 4 vCPUs (AMD EPYC)."]}}